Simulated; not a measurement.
{"step": "O–H → H on another O, sought towards the channel's middle, in a cell of charge +1", "site": "one of the stack's own O atoms", "place": "1.2 Å into the amorphous Al₂O₃ from interface 2, amorphous InGa₃Zn₂O₈ over amorphous Al₂O₃", "stack": "amorphous Al₂O₃ on amorphous InGa₃Zn₂O₈", "series": ["a proton's hop in amorphous Al₂O₃, towards the channel's middle, in a stack of amorphous Al₂O₃ on amorphous InGa₃Zn₂O₈, by its depth at interface 2, amorphous InGa₃Zn₂O₈ over amorphous Al₂O₃"], "model": "The clean cell has 270 atoms and is 11.0 × 11.0 Å in the plane. It repeats 14 Å of amorphous InGa₃Zn₂O₈ and 11 Å of amorphous Al₂O₃, with no vacuum. The periodic stack has 14 Å of amorphous InGa₃Zn₂O₈ and 11 Å of amorphous Al₂O₃, with two abrupt interfaces and no hydrogen. Both glasses were melted and quenched together, with walls to keep their cations from mixing, on the learned potential NEP89, and then annealed on the learned potential PET-MAD, while a restraint kept the layers from polarising along the normal. This one was chosen from 8 that r²SCAN relaxed, by their energies, gaps, built-in fields and odd coordinations. It was quenched as InGaZnO₄, and Ga then replaced half of the In, evenly in depth and on the sites with fewer neighbours. r²SCAN aged it by keeping whichever of 1022 local disturbances lowered it, and relaxed its atoms and its period at a fixed area. The glass rearranged on that replacement, with atoms moving by up to 2.2 Å, so a site may have other neighbours than in the InGaZnO₄ stack. It is one model of many possible local structures.", "method": "Plane-wave PAW DFT in our DFT code, with waves that fade out about a cutoff of 510 eV and end at 561, the one k-point (¼, ¼, ¼) and 0.01 eV of Gaussian smearing. A model of springs sketched routes for this step, with its possible partners and the sides from which they meet. A learned potential followed those, and proposed 2 routes. The meta-GGA r²SCAN took a single point at each one's top, and relaxed the ends of each, with all atoms free in a fixed lattice. It ran a climbing-image nudged elastic band of five inner images on 1 of them. The screened hybrid HSE06 then relaxed that route's ends and band again. The values in the double range-separated hybrid HISS are single points on HSE06's structures. A charge's periodic images are removed by this study's own solution of Komsa and Pasquarello's model for layered dielectrics. A band edge is the bulk's in the same functional, lined up by the potential in its layer. Every functional's start, top and end were solved with a search for lower electronic states. This is one step at one site of one model, and another mechanism can be lower. The energies have no vibrations, tunnelling or temperature.", "known_errors": "Against 10 measured activation energies of H₂'s reaction with dangling bonds and of the H's loss, with zero-point terms, HSE06 was 0.35 eV off on average (16% of their size). That missed our marks, but beat predicting no change between like cases. The others' mean misses were: HISS 0.36 eV (17%), r²SCAN 0.39 eV (18%). At the Si and Ge of a channel, its barriers counted from H₂ in the gas were on average 0.33 eV too low (21%), and its energies to free an H atom 0.48 eV too high (18%). Some of the measured barriers count from H₂ dissolved in the oxide, which could move that first error by 0.1 eV (6%) either way. Those are all in Si, SiGe, SiC or SiO₂, and no other material's, passivant's or step's energy was checked. In 162 cases drawn at random, a wider search from another seed found a top over 0.1 eV lower in r²SCAN for 11, by up to 1.05 eV (65% of its barrier). In 124 cases, VASP's r²SCAN barrier on the same structures differed by 0.01 eV on average (0.9%).", "notes": ["In r²SCAN another route's end, with the products placed otherwise, lies 0.11 eV under this one's, so the barrier from there is that much higher.", "The two paths differ in whether O73–Al181 changes, so some of the functionals' spread may come from that."], "conventions": "The reaction energy is the end's less the start's. Each is this route's own local minimum, with the reactants or the products side by side, and their lowest form can lie well under it. Atoms keep their numbers in the clean stack, but for added ones and the site's own H, which follow those, and z runs across the layers. Each near atom is given in one periodic image, so a bond may cross the cell's edge. An IAO charge is an atom's charge in our DFT code's intrinsic atomic orbitals. This thin cell's gap is wider than the bulk's, so it can hold a carrier on atoms that it would leave in a thick layer.", "bonds_in_HSE06": {"broken": ["Ga5–O135", "O82–Al176", "O86–Al185", "O208–H271"], "formed": ["O73–Al181", "O82–Al149", "O135–H271"]}, "barrier_eV": {"HSE06": 0.9, "HISS": 0.93, "r²SCAN": 0.88}, "reverse_barrier_eV": {"HSE06": 1.27, "HISS": 1.34, "r²SCAN": 1.23}, "reaction_energy_eV": {"HSE06": -0.36, "HISS": -0.41, "r²SCAN": -0.35}, "agreement_of_the_functionals": {"spread_of_the_barrier": "0.05 eV, or 6% of HSE06's barrier", "all_give_the_reaction_energy_one_sign": true}, "paths": {"HSE06": {"distance_along_it_angstrom": [0.0, 0.54, 1.12, 1.74, 2.4, 3.14, 3.8], "uncorrected_energy_eV": [0.0, 0.09, 0.41, 0.92, -0.01, -0.35, -0.36], "lengths_angstrom": {"Ga5–O135": [1.96, 2.08, 2.63, 3.0, 3.08, 3.09, 3.1], "O73–Al181": [2.87, 2.84, 2.82, 2.78, 2.73, 2.58, 2.28], "O82–Al149": [2.61, 2.59, 2.58, 2.57, 2.56, 2.55, 2.15], "O82–Al176": [2.1, 2.12, 2.13, 2.14, 2.15, 2.16, 2.52], "O86–Al185": [1.98, 2.38, 2.52, 2.62, 2.62, 2.56, 2.49], "O135–H271": [2.72, 2.62, 2.13, 1.36, 0.98, 0.97, 0.97], "O208–H271": [0.97, 0.98, 0.98, 1.15, 1.89, 2.5, 2.61]}}, "r²SCAN": {"distance_along_it_angstrom": [0.0, 0.61, 1.14, 1.76, 2.39, 2.96, 3.54], "uncorrected_energy_eV": [0.0, 0.08, 0.37, 0.89, 0.02, -0.3, -0.36], "lengths_angstrom": {"Ga5–O135": [1.97, 2.12, 2.62, 2.98, 3.06, 3.07, 3.09], "O82–Al149": [2.59, 2.57, 2.56, 2.55, 2.55, 2.51, 2.12], "O82–Al176": [2.13, 2.14, 2.15, 2.16, 2.17, 2.21, 2.55], "O86–Al185": [2.03, 2.5, 2.59, 2.68, 2.68, 2.64, 2.61], "O135–H271": [2.71, 2.58, 2.14, 1.37, 0.99, 0.98, 0.97], "O208–H271": [0.98, 0.98, 0.98, 1.16, 1.87, 2.36, 2.54]}}}, "hydrogen's_vibrations_in_r²SCAN": {"moving_atoms_with_all_others_held": ["H271"], "harmonic_modes_per_cm": {"start": [833, 1005, 3454], "top": ["1023i", 1313, 1824], "end": [631, 1019, 3509]}, "zero_point_energy_to_add_eV": {"barrier": {"H": -0.134, "D": -0.094}, "reverse_barrier": {"H": -0.125, "D": -0.089}, "reaction_energy": {"H": -0.008, "D": -0.006}}}, "rates": {"about": "Estimates as (kT/h) exp(−barrier/kT), with any zero-point term above, and with no entropy or tunnelling. They are for atoms that already lie as at that end, so the supply of a reactant isn't in them. A barrier under 0.15 eV has none, nor has a path with no top between its ends, or an end that is held or that lies over a dip. The isotope ratio is from the harmonic partition functions of the modes above. An error of 0.1 eV is a factor of 18 at 125 °C, and of 6 at 400 °C.", "forward at 125 °C": {"log10_per_second": {"HSE06": 3.2, "HISS": 2.8, "r²SCAN": 3.5}, "spread_in_decades": 0.7, "rate_over_that_with_D_for_every_moving_H": 3.4}, "forward at 400 °C": {"log10_per_second": {"HSE06": 7.4, "HISS": 7.2, "r²SCAN": 7.6}, "spread_in_decades": 0.4, "rate_over_that_with_D_for_every_moving_H": 2.3}, "reverse at 125 °C": {"log10_per_second": {"HSE06": -1.6, "HISS": -2.5, "r²SCAN": -1.1}, "spread_in_decades": 1.4, "rate_over_that_with_D_for_every_moving_H": 3.3}, "reverse at 400 °C": {"log10_per_second": {"HSE06": 4.6, "HISS": 4.1, "r²SCAN": 4.9}, "spread_in_decades": 0.8, "rate_over_that_with_D_for_every_moving_H": 2.3}}, "electrons_in_HSE06": {"gap of amorphous InGa₃Zn₂O₈, eV": 2.86, "start": {"iao_charges": {"H271": 0.4, "O135": -0.85, "O208": -0.73}}, "top": {"iao_charges": {"H271": 0.39, "O135": -0.86, "O208": -0.8}}, "end": {"iao_charges": {"H271": 0.39, "O135": -0.75, "O208": -0.91}}}, "ends_in_HSE06": {"start": [{"atom": "H271", "bonds_angstrom": {"O208": 0.972}}, {"atom": "O135", "bonds_angstrom": {"Al181": 1.741, "Ga5": 1.956, "Ga32": 2.263}, "bond_angles_degrees": [89.6, 130.3, 130.3]}, {"atom": "O208", "bonds_angstrom": {"H271": 0.972, "Al181": 1.898, "Al166": 1.915, "Al185": 2.287}, "bond_angles_degrees": [93.8, 100.8, 104.9, 105.4, 115.6, 132.7]}], "end": [{"atom": "H271", "bonds_angstrom": {"O135": 0.967}}, {"atom": "O135", "bonds_angstrom": {"H271": 0.967, "Al181": 1.826, "Ga32": 2.197}, "bond_angles_degrees": [93.0, 102.4, 133.5]}, {"atom": "O208", "bonds_angstrom": {"Al185": 1.748, "Al181": 1.767, "Al166": 1.797}, "bond_angles_degrees": [99.1, 124.1, 136.1]}]}, "near_atoms_in_HSE06_angstrom": {"start": {"H271": [-0.2, 0.66, -0.25], "O208": [0.32, 0.33, -1.0], "O135": [0.57, -1.74, 0.77], "Al181": [1.65, -0.78, -0.22], "Al166": [-0.78, -0.98, -1.86], "O209": [-2.08, -0.85, -0.66], "Ga32": [-1.67, -1.61, 1.04], "Al185": [0.42, 2.37, -2.03], "O109": [-1.74, 1.16, 1.71], "O114": [2.82, 0.42, 0.26], "O136": [0.06, 2.98, -0.4], "O73": [0.02, -2.48, -1.86], "Zn55": [-1.53, 2.81, 0.72], "O256": [-1.14, -1.12, 2.79], "O194": [2.6, -1.85, -1.27], "O65": [1.22, 2.42, 2.21], "O108": [-1.11, 2.02, -2.86], "O236": [1.16, -0.34, -3.43], "Ga34": [0.54, -1.63, 3.38], "O139": [-1.44, -0.7, -3.42], "Ga35": [-1.22, 0.93, 3.46], "O257": [-1.38, -3.46, 1.12], "O249": [2.19, 2.18, -2.44], "O67": [2.18, -0.93, 3.14], "Ga5": [0.48, -3.67, 1.03], "O121": [0.91, -3.4, 2.85], "O86": [0.58, 4.28, -2.53], "Al176": [-3.82, -4.59, -7.08], "O82": [-4.18, -4.66, -9.15], "Al149": [-5.02, -4.88, -11.61]}, "top, those over 0.1 Å from the start": {"H271": [0.0, 0.0, 0.0], "O135": [0.34, -1.02, 0.83], "Ga32": [-1.63, -1.51, 1.05], "Al185": [0.38, 1.95, -1.86], "O114": [2.88, 0.48, 0.2], "O73": [0.07, -2.48, -1.65], "O256": [-1.23, -1.15, 2.87], "Ga5": [0.36, -4.02, 1.02], "O121": [0.85, -3.38, 2.71], "O86": [0.62, 4.49, -2.46]}, "end, those over 0.1 Å from the start": {"H271": [0.24, -0.05, 1.25], "O208": [0.42, 0.37, -1.32], "O135": [0.42, -0.95, 0.93], "Al181": [1.56, -0.66, -0.46], "Al166": [-0.79, -0.87, -1.79], "Al185": [0.4, 2.02, -1.89], "O114": [2.81, 0.46, 0.16], "O73": [0.21, -2.24, -1.4], "O256": [-1.23, -1.18, 2.87], "O194": [2.68, -1.83, -1.22], "O65": [1.18, 2.32, 2.22], "O236": [1.32, -0.38, -3.73], "O139": [-1.37, -0.82, -3.41], "Ga35": [-1.28, 0.89, 3.53], "O257": [-1.35, -3.39, 1.02], "O249": [2.15, 2.23, -2.54], "O67": [2.16, -1.01, 3.23], "Ga5": [0.36, -4.04, 1.03], "O121": [0.83, -3.41, 2.73], "O86": [0.61, 4.44, -2.45], "Al176": [-3.77, -4.59, -6.95], "O82": [-4.21, -4.63, -9.44], "Al149": [-4.91, -4.86, -11.46]}}, "run_times": ["r²SCAN relaxation in our DFT code (270 atoms): 85 s on 16 vCPUs (AMD EPYC).", "r²SCAN single point with a search for lower states in our DFT code, 4 runs (270 to 271 atoms): 137 to 210 s each on 16 vCPUs (AMD EPYC).", "sketches of the reaction's routes from a model of springs: 3 s on 2 vCPUs (AMD EPYC).", "searches for saddles and their ends with a learned potential, and not DFT (271 atoms): 42 s on one shared H100.", "r²SCAN single point in our DFT code, 2 runs (271 atoms): 60 to 61 s each on 16 vCPUs (AMD EPYC).", "r²SCAN relaxation of a reaction's end in our DFT code, 4 runs (271 atoms): 123 to 162 s each on 16 vCPUs (AMD EPYC).", "r²SCAN elastic band in our DFT code (271 atoms): 808 s on 16 vCPUs (AMD EPYC).", "HSE06 relaxation in our DFT code (270 atoms): 25 s on one H200.", "HSE06 single point with a search for lower states in our DFT code (270 atoms): 588 s on 32 vCPUs (AMD EPYC).", "HSE06 relaxation of a reaction's end in our DFT code, 2 runs (271 atoms): 20 to 22 s each on one H200.", "HSE06 elastic band in our DFT code (271 atoms): 89 s on one H100.", "HSE06 single point with a search for lower states in our DFT code, 2 runs (271 atoms): 38 to 40 s each on one H100.", "HSE06 single point with a search for lower states in our DFT code (271 atoms): 36 s on one H200.", "HISS single point with a search for lower states in our DFT code, 2 runs (271 atoms): 57 to 58 s each on one H100.", "HISS single point with a search for lower states in our DFT code (270 atoms): 559 s on 32 vCPUs (AMD EPYC).", "HISS single point with a search for lower states in our DFT code (271 atoms): 70 s on one H200.", "r²SCAN displacements of hydrogen in our DFT code, 3 runs (271 atoms): 194 to 240 s each on 16 vCPUs (AMD EPYC)."]}